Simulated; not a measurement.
{"formula": "C6H3B3F9K3", "space_group": "P-1", "property": "electric field gradients and quadrupole couplings", "method": {"name": "r²SCAN+rVV10", "program": "dft", "known_error": "In our tests on 74 crystals, 83 quadrupole couplings of various elements lay typically 10% from the measured ones, and within 25% four times in five, though small ones can be far off."}, "notes": ["The gradients are for atoms at rest. Vzz is the tensor's principal value of largest size. A coupling is the size of eQVzz/h, for the isotope's tabulated quadrupole moment Q (Stone, IAEA, INDC(NDS)-0833, 2021). A site's number counts its element's sites in the structure's order.", "Our tests had no ²H. Where water or a CH₃, NH₃ or NH₄ group turns, a measured coupling is an average, and can be far smaller.", "The remaining notes are on the crystal's structure and ground state.", "The gap in r²SCAN+rVV10 is typically 20 to 30% too narrow, by our tests."], "caution": "Some of these results are doubtful; see the notes after them.", "values": {"sites": {"K1": {"Vzz_1e21_V_per_m2": -0.87, "asymmetry": 0.87, "isotope": "39K", "quadrupole_coupling_size_MHz": 1.26, "highest_NQR_line_MHz": 0.706}, "K2": {"Vzz_1e21_V_per_m2": 1.41, "asymmetry": 0.43, "isotope": "39K", "quadrupole_coupling_size_MHz": 2.05, "highest_NQR_line_MHz": 1.06}, "K3": {"Vzz_1e21_V_per_m2": 1.07, "asymmetry": 0.42, "isotope": "39K", "quadrupole_coupling_size_MHz": 1.56, "highest_NQR_line_MHz": 0.804}, "B1": {"Vzz_1e21_V_per_m2": -1.81, "asymmetry": 0.06, "Vzz_axis": "towards a neighbouring C", "isotope": "11B", "quadrupole_coupling_size_MHz": 1.78, "highest_NQR_line_MHz": 0.891}, "B2": {"Vzz_1e21_V_per_m2": -1.73, "asymmetry": 0.12, "Vzz_axis": "at 66° to its shortest bond (to F)", "isotope": "11B", "quadrupole_coupling_size_MHz": 1.7, "highest_NQR_line_MHz": 0.852}, "B3": {"Vzz_1e21_V_per_m2": -1.85, "asymmetry": 0.06, "Vzz_axis": "towards a neighbouring C", "isotope": "11B", "quadrupole_coupling_size_MHz": 1.81, "highest_NQR_line_MHz": 0.906}, "C1": {"Vzz_1e21_V_per_m2": 4.12, "asymmetry": 0.49}, "C2": {"Vzz_1e21_V_per_m2": 2.83, "asymmetry": 0.24}, "C3": {"Vzz_1e21_V_per_m2": 4.33, "asymmetry": 0.53}, "C4": {"Vzz_1e21_V_per_m2": 3.01, "asymmetry": 0.22}, "C5": {"Vzz_1e21_V_per_m2": 2.7, "asymmetry": 0.38}, "C6": {"Vzz_1e21_V_per_m2": 4.16, "asymmetry": 0.49}, "H1": {"Vzz_1e21_V_per_m2": 2.81, "asymmetry": 0.04, "isotope": "2H", "quadrupole_coupling_size_MHz": 0.194, "highest_NQR_line_MHz": 0.147}, "H2": {"Vzz_1e21_V_per_m2": 2.85, "asymmetry": 0.05, "isotope": "2H", "quadrupole_coupling_size_MHz": 0.197, "highest_NQR_line_MHz": 0.15}, "H3": {"Vzz_1e21_V_per_m2": 2.82, "asymmetry": 0.04, "isotope": "2H", "quadrupole_coupling_size_MHz": 0.195, "highest_NQR_line_MHz": 0.148}, "F1": {"Vzz_1e21_V_per_m2": 13.5, "asymmetry": 0.07}, "F2": {"Vzz_1e21_V_per_m2": 13.7, "asymmetry": 0.1}, "F3": {"Vzz_1e21_V_per_m2": 13.9, "asymmetry": 0.13}, "F4": {"Vzz_1e21_V_per_m2": 13.3, "asymmetry": 0.07}, "F5": {"Vzz_1e21_V_per_m2": 13.6, "asymmetry": 0.12}, "F6": {"Vzz_1e21_V_per_m2": 14.2, "asymmetry": 0.09}, "F7": {"Vzz_1e21_V_per_m2": 13.5, "asymmetry": 0.07}, "F8": {"Vzz_1e21_V_per_m2": 13.5, "asymmetry": 0.11}, "F9": {"Vzz_1e21_V_per_m2": 13.4, "asymmetry": 0.15}}}, "structure": {"cell": {"a": 7.207, "b": 8.777, "c": 11.027, "alpha": 68.32, "beta": 75.05, "gamma": 70.95}, "sites": [["K", "2i", 0.0401, 0.2696, 0.227], ["K", "2i", 0.2623, 0.11, 0.5965], ["K", "2i", 0.285, 0.7943, 0.0437], ["B", "2i", 0.1747, 0.2174, 0.923], ["B", "2i", 0.2022, 0.7995, 0.4394], ["B", "2i", 0.4939, 0.2915, 0.2358], ["C", "2i", 0.344, 0.3028, 0.8257], ["C", "2i", 0.3561, 0.4581, 0.8266], ["C", "2i", 0.3609, 0.6985, 0.3463], ["C", "2i", 0.3594, 0.5411, 0.3429], ["C", "2i", 0.4911, 0.2258, 0.7406], ["C", "2i", 0.5023, 0.5389, 0.7445], ["H", "2i", 0.252, 0.5144, 0.8988], ["H", "2i", 0.2442, 0.4812, 0.4091], ["H", "2i", 0.4967, 0.0982, 0.745], ["F", "2i", 0.0005, 0.3412, 0.9554], ["F", "2i", 0.0643, 0.7073, 0.5281], ["F", "2i", 0.0846, 0.9535, 0.3606], ["F", "2i", 0.1144, 0.1203, 0.8676], ["F", "2i", 0.2352, 0.1042, 0.0458], ["F", "2i", 0.2939, 0.8472, 0.5141], ["F", "2i", 0.309, 0.8113, 0.7906], ["F", "2i", 0.3891, 0.186, 0.3438], ["F", "2i", 0.4027, 0.329, 0.1235]], "relaxed_in": "r²SCAN+rVV10", "starting_structure": "a measured one from the Crystallography Open Database"}, "ground_state": {"method": "r²SCAN+rVV10", "program": "dft", "energy_above_hull_meV_per_atom": 89, "magnetic_order": "none"}, "notes_on_the_results": {"notes": ["By Löwdin's projections, B1's p orbital along the axis of Vzz holds 0.71 electrons, and the two across it 0.48 each on average; B2's p orbital along the axis of Vzz holds 0.70 electrons, and the two across it 0.48 each on average; B3's p orbital along the axis of Vzz holds 0.71 electrons, and the two across it 0.48 each on average. These counts move charge from anions to cations, so they compare only between sites with like neighbours, and to about 0.03 electron. In our tests such counts followed large changes of a gradient, but not always those of about 10%.", "Where the asymmetry is near 1, Vzz's sign and axis say little.", "The remaining notes are on the crystal's structure and ground state.", "Its volume ends 6% smaller than in the measured structure from which it began."]}, "run_times": {"this_property": ["r²SCAN+rVV10 single point with electric field gradients (48 atoms, 75 k-points): 33 s on 16 vCPUs (AMD EPYC).", "r²SCAN+rVV10 single point (48 atoms, 75 k-points): 47 s on 16 vCPUs (AMD EPYC).", "Together these used 21 vCPU-minutes."]}}